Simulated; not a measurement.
{"formula": "NaYbSe2", "space_group": "R-3m", "property": "band gap", "method": {"name": "HSE06, without phonons or spin–orbit coupling", "program": "dft", "known_error": "We have no test on such magnets, and in our tests on 44 magnetic insulators of 3d metals HSE06 missed the measured gap by 0.7 eV on average."}, "notes": ["Whether the gap is direct is judged in the zone of the magnetic cell, which is twice as large as the crystal's primitive cell and folds its bands.", "HSE06 with spin–orbit coupling isn't set up here for magnets.", "Spin–orbit coupling, which is left out, splits a partly filled f shell, and may change this gap markedly.", "The remaining notes are on the crystal's structure and ground state.", "r²SCAN binds trivalent Yb too weakly, by about 0.6 eV for each Yb atom beyond its usual error, and divalent YbCl₂ by 0.4, in our tests against measurement. It also puts Yb's filled 4f levels too high, which narrows the gap of a compound of divalent Yb or closes it.", "r²SCAN can give a metal moments that are too large, or that the real one lacks, and can choose the wrong order."], "caution": "The crystal's structure or ground state is in some doubt; see the notes after the results.", "values": {"band_gap_eV": 1.5, "gap_type": "indirect", "least_direct_gap_eV": 1.68, "band_gap_with_spin_orbit_eV": null, "sizes_of_the_largest_moments_within_atomic_spheres_μB": {"Yb": 0.96}}, "measured": ["The measured optical gap is about 1.9 eV, at an unstated temperature, by optical absorption, taken here to be of the form with space group R-3m (quoted by Jia et al., arXiv:2003.09859, 2020).", "A measured optical gap includes the effect of vibrations, which usually narrow it, by as much as 1 eV in the widest gaps. The exciton's binding lowers it too, and only some calculations include that. It can lie above a calculated one where the gap is indirect or forbidden, or where it is read from a Tauc plot, which depends on the kind of transition that is assumed.", "Measured: band gap 1.9 eV (optical absorption)."], "structure": {"cell": {"a": 4.118, "c": 20.473}, "sites": [["Na", "3a", 0, 0, 0], ["Yb", "3b", 0, 0, 0.5], ["Se", "6c", 0, 0, 0.2427]], "relaxed_in": "r²SCAN", "starting_structure": "a measured one from the Crystallography Open Database"}, "ground_state": {"method": "r²SCAN", "program": "dft", "energy_above_hull_meV_per_atom": 11, "band_gap_eV": 0.0, "band_gap_with_spin_orbit_eV": 0.0, "magnetic_order": "antiferromagnetic"}, "notes_on_the_results": {"notes": ["The structure was relaxed as a metal's, since r²SCAN leaves it no gap.", "The remaining notes are on the crystal's structure and ground state.", "Learned potentials relaxed some other structures of this formula and put them higher, and DFT didn't calculate them, so one may still be lower.", "With an open 4f shell on Yb, the crystal may really have a gap: in our tests r²SCAN left none in NaYbS₂, to which HSE06 gave 2.2 eV."]}, "run_times": {"this_property": ["HSE06 single point with band energies, 3 runs (8 atoms, 80 k-points, spin-polarised): from 12 min (bands at 5 k-points) to 17 min (bands at 10 k-points) on 16 vCPUs (AMD EPYC), summing to 45 min."]}}